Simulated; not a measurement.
{"formula": "RbDyZnTe3", "space_group": "Cmcm", "property": "orbital make-up of the electronic states", "method": {"name": "r²SCAN+rVV10, with Löwdin's projections of the states", "program": "our DFT code", "known_error": "In our tests on 61 crystals, our DFT code and VASP agreed within 0.05 eV on a centre and 1 point on a share nine times in ten, but another choice of orbitals often changes a share by 10 to 60% of itself, and typically moves a centre by 0.1 eV, or by 0.3 for an early metal's d and 0.7 for a metal's p."}, "notes": ["Our DFT code projects the states on free atoms' orbitals, made orthogonal by Löwdin's method, and our own script averages over energy, so counts and shares are approximate.", "A shell's centre is the mean energy of the middle 80% of its filled states, over all its element's atoms, and its marks are the means around their 10% and 90% points. Its count includes its share of the bonds, so a formally empty shell has one too.", "In our tests against measurement (in arXiv:1505.05245 and arXiv:2007.11150), r²SCAN put the d states of Zn and Cd 1.6 to 3.2 eV too high.", "Energies are from the valence-band top, and states are counted down to −17 eV. A shell may have gaps between its marks, so its centre is a mean and needn't be a level. Weight in a distant band can pull a mark far out, and the centre too.", "The shares of the highest filled and the lowest empty state are means over any states that are degenerate with them. Those within 0.3 eV can differ, since a flatter band nearby can outweigh that state.", "The rest of the states lies in shells that aren't named, such as most elements' outer s, or in no orbital, as between the atoms. Most metals' empty p shells aren't projected on, so their neighbours' counts and shares take in part of that weight.", "The d shell of Dy is wide enough to take in part of the neighbours' states, so its weight in the filled states can be too high.", "These states are calculated without spin–orbit coupling, which would split Rb 4p and Te 5p.", "The remaining notes are on the crystal's structure and ground state.", "Dy is calculated as trivalent, with its 4f electrons held in the core, so their moment and levels are left out. Its PAW file is pslibrary's, regenerated with an added f projector that was set by agreement with VASP.", "The gap in r²SCAN+rVV10 is typically 20 to 30% too narrow, by our tests.", "With spin–orbit coupling a gap in r²SCAN+rVV10 is usually too narrow, so it needn't be nearer the real one than the gap without.", "The ground state's values with spin–orbit coupling are our DFT code's without it, plus the changes that VASP finds in r²SCAN, since our DFT code can't add it with our PAW files that hold 4f electrons in the core."], "caution": "The crystal's structure or ground state is in some doubt; see the notes after the results.", "structure": {"cell": {"a": 4.369, "b": 15.958, "c": 11.58}, "sites": [["Rb", "4c", 0, 0.2525, 0.25], ["Dy", "4a", 0, 0, 0], ["Zn", "4c", 0, 0.5389, 0.25], ["Te", "4c", 0, 0.9357, 0.25], ["Te", "8f", 0, 0.3716, 0.5591]], "relaxed_in": "r²SCAN+rVV10", "starting_structure": "a calculated one from the Open Quantum Materials Database"}, "values": {"filled_shells": {"Rb 4p": {"electrons_per_atom": 6.0, "centre_eV": -11.22, "lower_mark_eV": -11.5, "upper_mark_eV": -10.7}, "Dy 5d": {"electrons_per_atom": 1.9, "centre_eV": null, "lower_mark_eV": null, "upper_mark_eV": -1.2}, "Zn 3d": {"electrons_per_atom": 10.0, "centre_eV": -7.0, "lower_mark_eV": -7.1, "upper_mark_eV": -6.9}, "Te 5s": {"electrons_per_atom": 1.8, "centre_eV": -10.59, "lower_mark_eV": -11.4, "upper_mark_eV": -8.5}, "Te 5p": {"electrons_per_atom": 4.9, "centre_eV": -1.97, "lower_mark_eV": -3.8, "upper_mark_eV": -0.8}}, "shares_within_0.3_eV_of_the_valence_band_top_percent": {"Te 5p": 95, "Dy 5d": 2, "Zn 3d": 1, "the rest": 2}, "shares_within_0.3_eV_of_the_conduction_band_bottom_percent": {"Dy 5d": 64, "Te 5p": 11, "Te 5s": 1, "the rest": 25}, "shares_of_the_highest_filled_state_percent": {"Te 5p": 98, "Zn 3d": 1, "the rest": 1}, "shares_of_the_lowest_empty_state_percent": {"Dy 5d": 51, "Te 5p": 10, "Te 5s": 3, "the rest": 37}}, "ground_state": {"method": "r²SCAN+rVV10", "program": "our DFT code", "energy_above_hull_meV_per_atom": 0, "magnetic_order_without_4f_moments": "none"}, "notes_on_the_results": {"notes": ["Part of Dy 5d lies far down, among the s bands, which pull its lower mark down to −9.4 eV, and can pull its centre too, which comes out at −2.85 eV, so neither is given as a value.", "The highest energy at which Rb 4p holds most of the states is −10.98 eV, with no empty range between that and the next filled states.", "The remaining notes are on the crystal's structure and ground state.", "The ground state's band edges weren't searched for again with spin–orbit coupling, so its gap with that may be too wide."]}, "run_times": {"this_property": ["Our DFT code, r²SCAN+rVV10 single point with density of states (12 atoms, 108 k-points, 845-point k-mesh for the density of states): 45 s on 16 vCPUs (AMD EPYC)."]}}